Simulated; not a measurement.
{"formula": "SrLa2SnN4", "space_group": "Cmcm", "property": "band gap", "method": {"name": "HSE06, without phonons or spin–orbit coupling, but for the values that name the coupling", "program": "dft", "known_error": "In our tests on 150 semiconductors to which it gave 1 to 4 eV, HSE06 missed the measured gap by 0.3 eV on average, and was up to about 1 eV too narrow in ionic ones."}, "notes": ["The change that spin–orbit coupling makes to the gap is from HSE06 made self-consistent with it.", "In our tests on 16 gaps under 4 eV, HSE06 with the coupling was 0.2 eV narrower than measured on average, and it can be 1 eV narrower in an ionic crystal.", "Coordinates of k are in the reciprocal axes of the conventional cell."], "values": {"band_gap_eV": 1.54, "gap_type": "indirect", "valence_top_at": "zone-boundary point k = (0.5, 0.5, 0)", "conduction_bottom_at": "Γ", "least_direct_gap_eV": 1.96, "least_direct_gap_at": "Γ", "band_gap_with_spin_orbit_eV": 1.49, "least_direct_gap_with_spin_orbit_eV": 1.95}, "structure": {"cell": {"a": 3.638, "b": 12.597, "c": 12.733}, "sites": [["Sr", "4c", 0, 0.1053, 0.25], ["La", "8f", 0, 0.3707, 0.0334], ["Sn", "4c", 0, 0.837, 0.25], ["N", "4a", 0, 0, 0], ["N", "4c", 0, 0.4331, 0.25], ["N", "8f", 0, 0.2617, 0.6224]], "relaxed_in": "r²SCAN", "starting_structure": "a calculated one from the Alexandria database"}, "ground_state": {"method": "r²SCAN", "program": "dft", "energy_above_hull_meV_per_atom": 73, "band_gap_eV": 0.83, "band_gap_with_spin_orbit_eV": 0.78, "magnetic_order": "none"}, "run_times": {"this_property": ["HSE06 single point with band energies, 2 runs (16 atoms): 11 s (12 k-points, bands at 1 k-point) and 43 s (96 k-points, bands at 3 k-points) on 16 vCPUs (AMD EPYC).", "HSE06+SOC single point with band energies (16 atoms, 12 k-points, bands at 1 k-point): 32 s on 16 vCPUs (AMD EPYC).", "Together these used 23 vCPU-minutes."]}}